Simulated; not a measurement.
{"formula": "Si3N4", "space_group": "P31c", "property": "point defect", "of": {"defect": "interstitial Li"}, "method": {"name": "r²SCAN supercell at one k-point, searched from several starting structures in PBEsol, corrected for its size, and set against HSE06's band edges, with the energies of the states that are stable or nearly so from a larger supercell of 168 atoms", "program": "VASP 6.6.1, with our DFT code for the band edges and the permittivity, and pydefect 0.10.1 for the correction", "known_error": "This sort of defect wasn't checked systematically, but donors' levels deeper than 0.1 eV were 0.4 eV from measured ones on average, and anion vacancies' 0.6 eV; formation energies were 0.5 eV off for Schottky and Frenkel pairs, nearly all in halides, and a like calculation of neutral oxygen vacancies was 0.8 eV off; those tests had no larger supercell."}, "notes": ["Charges from +1 to −1 were calculated, in a supercell of 84 atoms whose images lie 9.6 Å apart. There, at one mean-value k-point, away from Γ, VASP relaxed 15 defect structures with PBEsol, and then, with r²SCAN, the best at each charge that the defect held. A relaxation stops, often at its first step in the second functional, once it is predicted to gain under 4 meV more in the first or 8 meV in the second, and that gain is counted. One that runs out of steps may have up to 50 meV left. The size correction (after Kumagai and Oba) uses a static permittivity of 7.6 to 7.8 by axis.", "A charge more negative than 0 would be unusual for this defect, and isn't counted. Its last electrons may be trapped on the host's atoms beside it. Whether a charge more negative than +1 is stable isn't known, since that turns on an energy that this method can't give.", "Only its likeliest places were calculated, so a lower one may have been missed. Only the nearest neighbours are listed, so longer bonds may be left out. HSE06 often makes so wide a gap too narrow, by a few tenths of an eV or, in the widest, by over 2 eV, so levels may lie further from one edge or both than is given, and one just inside the true gap may be missed. The edges' error also passes into the formation energies of charged states, and of those with a shallow or localised carrier.", "The remaining notes are on the crystal's structure and ground state.", "The gap in r²SCAN is typically 20 to 30% too narrow, by our tests."], "caution": "Some of these results are doubtful; see the notes after them.", "structure": {"cell": {"a": 7.752, "c": 5.62}, "sites": [["Si", "6c", 0.082, 0.5125, 0], ["Si", "6c", 0.0863, 0.8329, 0.2921], ["N", "2a", 0, 0, 0.2927], ["N", "2b", "1/3", "2/3", 0.9444], ["N", "6c", 0.0034, 0.6852, 0.0386], ["N", "6c", 0.0455, 0.3902, 0.2727]], "relaxed_in": "r²SCAN", "starting_structure": "a calculated one from the Materials Project"}, "values": {"host_band_gap_eV": 6.13, "stable_charges": [1], "further_charges_may_be_stable": true, "transition_levels": [], "formation_energy_with_fermi_level_at_valence_band_top_eV": {"+1": -2.34}, "formation_energy_with_fermi_level_in_mid_gap_eV": 0.72, "growth_for_these_energies": {"favours_the_defect": "most", "chemical_potentials_from_elements_at_0_K_eV": {"Li": -1.21}, "in_equilibrium_with": ["elemental Si", "solid LiSi₂N₃ from the Materials Project"]}}, "ground_state": {"method": "r²SCAN", "program": "our DFT code", "energy_above_hull_meV_per_atom": 0, "magnetic_order": "none"}, "notes_on_the_results": {"notes": ["Aligned by the mean electrostatic potential, HSE06's valence-band top lies 0.70 eV below r²SCAN's, and its conduction-band bottom 0.10 eV above r²SCAN's, whose gap is 5.33 eV with the supercell's settings. Unless it is said below, a deep level stays put while those edges move, so its depth changes by that edge's shift.", "With r²SCAN, VASP also relaxed the states that are stable or nearly so in a larger supercell, of 168 atoms whose images lie 13.4 Å apart, and corrected them likewise. That changed their energies by 0.00 eV at +1 and +0.14 eV at −1. The results include those changes, while the structures and any other state's energy are the first cell's. Counting from the valence-band top, the first cell alone gave (+1/−1) unsettled at 5.07 eV.", "At a charge of +1, it has 6 N at 2.17 to 2.62 Å. At a charge of −1, it has 6 N at 2.24 to 2.74 Å and 1 Si at 2.66 Å, and one Si atom has moved 0.8 Å away from it.", "From its element at 0 K, whatever else that would form, it costs 1.21 eV less.", "These further numbers aren't settled. A state at a charge of 0 isn't counted, since a carrier might trap itself more deeply. If it is counted, then by r²SCAN's own states, at +1, 0 and −1, the metastable (+1/0) lies 0.58 eV below the conduction-band bottom. At a charge of 0 the search for a trapped electron found one that is bound by 0.85 eV, but only 24% of it lies on its leading atom. The distortion that traps the electron costs 2.12 eV, so that its light would peak at 3.17 eV.", "These numbers aren't settled, and are only for information. With the Fermi level at the valence-band top, the formation energy came out at 7.94 eV at a charge of −1. Counted from the valence-band top, the runs put the level (+1/−1) at 5.14 eV.", "N₂ is taken as no richer than at 1000 K and 1 bar, and all else is at 0 K. With the Fermi level less than 2.34 eV above the valence-band top its energy is below zero, so it would form until it had pushed the Fermi level back.", "Another form of this crystal is 3 meV per atom lower, so this one may be unstable to a distortion that this supercell can't hold."]}, "run_times": {"this_property": ["Our DFT code, r²SCAN single point (28 atoms, 36 k-points): 8 s on 4 vCPUs (AMD EPYC).", "Our DFT code, HSE06 single point with band energies (28 atoms, 24 k-points, bands at 1 k-point): 51 s on 16 vCPUs (AMD EPYC).", "Our DFT code, r²SCAN single point with band energies (28 atoms, 80 k-points, bands at 4 k-points): 10 s on 4 vCPUs (AMD EPYC).", "Our DFT code, r²SCAN DFPT Γ-point phonons, permittivity and Born charges with their ground state (28 atoms, 36 k-points, 36-point k-mesh for the density and further k-points of its own for the field's response): 52 s on 16 vCPUs (AMD EPYC).", "pydefect, finite-size charge corrections, 23 runs: 2 to 3 s each on 4 vCPUs (AMD EPYC), summing to 49 s.", "Its runs, timed or not, include those on the perfect crystal, and any on an element, but not those behind its hull of competing phases."]}}